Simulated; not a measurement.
{"what": "Modifying a surface, as before an etch: O replaced by 2 Cl, on bare rutile GeO₂(110)", "coverage": "6 exchanges in the cell, which is 5.6 per nm², or 1 for each (1×1) cell of the unreconstructed face", "series": "The coverage changes, through 1, 2, 3, 4 and 6 in the cell.", "method": "Plane-wave PAW DFT in our DFT code, with a smooth cutoff centred on 570 eV, a Γ-centred 2×2 mesh, a dipole correction, and Gaussian smearing of 0.02 eV, extrapolated to zero. Slabs and gases were relaxed in r²SCAN+rVV10. RPBE, rev-vdW-DF2 and HSE06 are single points on the r²SCAN+rVV10 structures and lattice, and of those only rev-vdW-DF2 has dispersion. The cell keeps the untreated lattice, so a modified layer can be strained. Energies have no zero-point, thermal or spin–orbit terms, and none is a barrier. Each slab's energy had a search for lower electronic states, spin-polarised ones included (a lighter one in HSE06). Each gas is the lowest of a few shapes, in each functional's own lowest spin, which needn't be the measured ground state.", "starting_surface": "Ge₄₈O₉₆, over 107.1 Å². The slab was cut from the bulk crystal, with 4 trilayers, of which the lowest 2 are held. Its back is bare and relaxed. Binding on this face changes with the number of layers. On the bare slab, split water is bound about 0.1 eV (7%) more weakly than with five or six.", "search": "Basin hopping with short anneals, on the learned potentials PET-MAD-XS and PET-MAD-S (1.6), which have no spin, tried 20,654 structures, with the added atoms on the surface, in its bonds and beneath it. From the lowest, 200 more were tried on another learned potential. The lowest structures at a lower coverage (repeated at other sites) and with other added elements were also tried here, first on a learned potential. The structure shown was missed by this coverage's own search, and made from the lowest with another element in the added one's place. The surface's own atoms could move, but none was added or lost beyond the exchange, which fixes only the net composition. A structure didn't count if a molecule had come off, if two like added atoms had bonded, if one lay among the held atoms, or if it stood over 6 Å above the starting top. DFT calculated 21 of them and relaxed 16, with PET-MAD-S choosing the optimiser's steps. The lowest in this cell needn't be the real surface's form, nor one that it can reach.", "known_errors": "This surface's values haven't been checked against measurements. On elemental metals, r²SCAN+rVV10 overbound 14 measured adatoms by a mean 12% of their bonds (0.41 eV), and RPBE erred by 5%. Against nine measured enthalpies of reactions among main-group gases, the bare electronic energies were off by a mean 2% (0.16 eV) in r²SCAN+rVV10, 8% in RPBE, 5% in rev-vdW-DF2 and 2% in HSE06. Against four of tungsten's fluorides, which also lack spin–orbit coupling, r²SCAN+rVV10 overbound by a mean 7% (0.9 eV). Removal energies haven't been checked against measurements, and aren't etch rates. They can jump by several eV between coverages, with how well the hole heals. Of about 1,600 whose remaining atoms another calculation also reached, a fifth were over 10% lower with the rest in its lowest known form. RPBE's removal energies can be far below the others'. In one test each on Si, TiN and HfO₂, relaxing the slabs in RPBE at its own volume raised them by 1, 5 and 19% (up to 0.65 eV), which closed under a fifth of that difference. A second search, twice as hard and from another seed, ended over 0.05 eV a cell above or below the first in 3 of 78 plain overlayers, and in 33 of 76 rebuilt layers. Those 33 differed by a median 3% of the mean reaction energy (0.04 eV), and four by over 10%. On the same structures and one k-point, VASP differed from our DFT code by a mean 0.7% in both 173 reaction energies (0.01 eV) and 100 removal energies (0.03 eV). Lower structures can still have been missed. A rebuilt layer's shift of levels depends on the structure that its search ended in, which all the methods share. In 76 such layers a second search moved it by a mean 22% (0.24 eV) in r²SCAN+rVV10, and by up to 2 eV, with a change of sign. It moved 78 plain overlayers' shifts by a mean 4%, and seven of those by 0.05 to 0.5 eV.", "lowest_structure_in_r²SCAN+rVV10": "Back bonds broken in the cell, besides those of the atoms that were exchanged: 23. Added atoms that lie beneath a neighbour: 2. Atoms other than H, N, O, S and halogens that lie over 1.2 Å from the starting places that they best match: 7 Ge (up to 5.8 Å; 5 lifted by over 1.5 Å, and at most 4.6). New bonds among the surface's own atoms: 7 Ge–O.", "reaction_energies_eV (negative is downhill)": [{"reaction": "O(surface) + 2 HCl(g) → 2 Cl(surface) + H₂O(g)", "mean_from_the_starting_surface": {"r²SCAN+rVV10": -0.56, "RPBE": -0.97, "rev-vdW-DF2": -0.64, "HSE06": -0.8}, "methods_on_its_sign": "they agree", "mean_from_4_to_6_in_the_cell": {"r²SCAN+rVV10": -0.06, "RPBE": -3.16, "rev-vdW-DF2": -0.6, "HSE06": -1.52}}, {"reaction": "O(surface) + Cl₂(g) → 2 Cl(surface) + 1/2 O₂(g)", "mean_from_the_starting_surface": {"r²SCAN+rVV10": 0.0, "RPBE": -0.43, "rev-vdW-DF2": 0.06, "HSE06": -0.14}, "methods_on_its_sign": "they disagree"}], "taking_off_an_atom": {"about": "The energy to take one atom of the surface into the gas, alone or with ligands from within 5 Å. PET-MAD-S ranked up to 12 unlike atoms that have enough within that reach, mostly with only their own and the nearest others, and DFT relaxed what the easiest of those left behind. That had no further search, so each value is an upper bound on its reaction's energy in this cell. A lone atom was taken from a modified site. Bonds and moves are net changes, since a like atom can drop into the hole. Only these products were tried.", "from_this_surface": [{"leaves_as": "GeCl₄(g)", "its_unpaired_electrons_in_r²SCAN+rVV10": 0, "energy_eV": {"r²SCAN+rVV10": 1.04, "RPBE": -0.32, "rev-vdW-DF2": 0.9, "HSE06": 0.14}, "methods_on_the_sign": "they disagree, though the two with dispersion agree", "bonds_cut": {"Ge–Cl": 3, "Ge–O": 1}, "net_bonds_gained_by_the_rest": {"Ge–O": 1, "Ge–Cl": 1}, "its_ligands": "It had 3 of its 4 ligands, but by the net change it left 1 of those behind, and took 2 from other atoms.", "atoms_tried": 4, "largest_move_of_the_rest_Å": 2.82}]}, "the_modified_layer": {"about": "All in r²SCAN+rVV10, as means over each group. For the surface's own atoms, two numbers are the values before and after the modification. Bonds are judged by distance. A back bond joins two of the starting surface's atoms, other than H and terminal groups, and counts as broken once it's 25% longer or another atom has gone into it. ICOHP (more negative for a stronger covalent bond, and not a bond energy) and the bond order ICOBI come from our DFT code's own, still provisional projection, and compare only between bonds of the same elements. Bader's charges are left out where their basins are in doubt. Löwdin's depend on the projection, and show only trends.", "added_atoms": [{"atoms": "10 Cl, bonded to 1 Ge", "height_over_those_Å": 0.97, "Bader_charge_e": -0.5, "Löwdin_charge_e": -0.19, "Cl–Ge": {"length_Å": 2.116, "ICOHP_eV": -7.12, "ICOBI": 0.9}}, {"atoms": "2 Cl, bonded to 1 Ge, with at least one of those over 0.6 Å above it", "height_over_those_Å": -1.07, "Bader_charge_e": -0.5, "Löwdin_charge_e": -0.18, "Cl–Ge": {"length_Å": 2.119, "ICOHP_eV": -6.97, "ICOBI": 0.89}}], "lowest_and_highest_added_atom_over_the_starting_top_Å": [0.16, 4.83], "mean_distance_to_the_nearest_like_added_atom_Å": {"Cl": 3.46}, "the_surface's_atoms": [{"atoms": "2 Ge, bonded to 1 Cl of the added atoms", "rise_Å": -0.4, "Bader_charge_e": [2.56, 2.37], "change_of_Löwdin_charge_e": -0.11, "back_bonds_an_atom": {"before": 6.0, "kept": 3.0, "broken": 1.0, "lost_in_the_exchange": 2.0}, "kept_back_bonds": {"to": "O", "length_Å": [1.977, 1.757], "ICOHP_eV": [-4.57, -7.71], "ICOBI": [0.432, 0.772]}}, {"atoms": "1 lifted Ge, bonded to 1 Cl of the added atoms", "rise_Å": 1.86, "Bader_charge_e": [2.56, 2.42], "change_of_Löwdin_charge_e": -0.07, "back_bonds_an_atom": {"before": 6.0, "kept": 3.0, "broken": 3.0}, "kept_back_bonds": {"to": "O", "length_Å": [1.844, 1.74], "ICOHP_eV": [-6.65, -7.89], "ICOBI": [0.623, 0.774]}}, {"atoms": "3 lifted Ge, bonded to 3 Cl of the added atoms", "rise_Å": 4.1, "Bader_charge_e": [2.54, 2.12], "change_of_Löwdin_charge_e": -0.38, "back_bonds_an_atom": {"before": 5.7, "kept": 0.7, "broken": 3.7, "lost_in_the_exchange": 1.3, "new": {"O": 0.3}}, "kept_back_bonds": {"to": "O", "length_Å": [1.911, 1.746], "ICOHP_eV": [-5.39, -7.53], "ICOBI": [0.51, 0.775]}}], "broken_back_bonds_in_the_cell": 23}, "levels_eV": {"about": "The edges are the highest filled and lowest empty levels on the mesh, from the vacuum over the top face. The whole slab's are often states of its untreated back, so the upper half's take only levels with a third or more of their weight above about the starting slab's middle, and can jump by 1 eV or more as a level crosses that share. They are a thin slab's, which may be surface states, and aren't the bulk's ionisation energy or electron affinity.", "edges": {"r²SCAN+rVV10": {"before": {"whole_slab": [-8.27, -5.98], "upper_half": [-8.28, -5.98]}, "after": {"whole_slab": [-7.54, -5.15], "upper_half": [-7.75, -4.41]}}, "HSE06": {"before": {"whole_slab": [-9.12, -5.65], "upper_half": [-9.13, -5.65]}, "after": {"whole_slab": [-8.4, -4.83], "upper_half": [-8.65, -4.05]}}}, "rise_of_the_vacuum_level_over_the_held_atoms'_potential": {"r²SCAN+rVV10": -0.72, "RPBE": -0.61, "rev-vdW-DF2": -0.71, "HSE06": -0.71}}, "other_structures": {"others_that_r²SCAN+rVV10_relaxed_to_within_0.01_to_0.2_eV_a_cell": 3, "some_with_other_sites_or_bonds (which needn't be the next lowest)": [{"r²SCAN+rVV10_energy_above_this_one_eV_a_cell": 0.1, "added_atoms": "9 Cl bonded to 1 Ge; 3 Cl bonded to 1 Ge, with at least one of those over 0.6 Å above it. Broken bonds of the surface's own: 18. New ones: 5."}, {"r²SCAN+rVV10_energy_above_this_one_eV_a_cell": 2.91, "added_atoms": "6 Cl bonded to 1 Ge; 6 Cl bonded to 2 Ge. Broken bonds of the surface's own: 0."}]}, "structure": {"about": "Relaxed in r²SCAN+rVV10, in Cartesian Å, and without its 102 deepest atoms.", "cell": [[10.619, 0.0, 0.0], [3.333, 10.083, 0.0], [0.0, 0.0, 31.0]], "added": ["Cl 5.14 7.10 18.76", "Cl 8.47 7.84 18.15", "Cl 11.70 3.31 18.13", "Cl 7.53 3.68 18.10", "Cl 8.88 0.51 17.75", "Cl 2.64 0.10 17.41", "Cl 2.68 5.82 16.36", "Cl 5.99 1.34 16.04", "Cl 1.83 2.75 14.81", "Cl 9.21 7.92 14.57", "Cl 13.41 9.59 14.51", "Cl 4.77 4.61 14.09"], "others": ["Ge 6.48 8.13 17.49", "Ge 7.85 2.06 16.76", "Ge 11.92 4.23 16.23", "O 6.27 7.48 15.88", "O 10.40 4.95 15.78", "O 8.84 2.57 15.42", "O 7.70 5.17 15.07", "Ge 9.13 4.19 14.85", "Ge 7.40 6.85 14.72", "O 6.58 6.85 13.19", "O 9.56 4.06 13.16", "O 3.71 7.22 13.04", "O 7.69 0.14 13.04", "O 4.83 0.66 13.03", "O 11.83 5.69 13.00", "O 6.87 2.71 13.00", "O 5.69 9.40 13.00", "Ge 12.61 9.72 12.56", "Ge 5.29 7.78 12.53", "Ge 6.41 1.14 12.47", "Ge 5.87 4.02 12.37", "Ge 2.32 6.71 12.17", "Ge 10.37 5.17 12.12", "Ge 3.41 0.33 12.06", "O 12.04 8.18 11.69", "O 10.57 0.08 11.51", "O 9.47 6.51 11.51", "O 6.91 5.04 11.44", "O 2.46 1.61 11.43", "O 4.65 3.27 11.39", "O 5.20 7.57 10.75", "O 7.45 9.32 10.75", "O 11.08 4.22 10.75", "O 2.86 5.86 10.71", "O 6.44 0.89 10.70", "O 8.78 2.48 10.64"]}, "run_times": ["r²SCAN+rVV10 relaxation of the starting surface in our DFT code, with other functionals' single points (144 atoms): 1,311 s on 16 vCPUs (Intel Xeon).", "r²SCAN+rVV10 relaxations of a gas in our DFT code, with other functionals' single points, 5 runs (2 to 5 atoms): 81 to 800 s each on 8 vCPUs (AMD EPYC).", "relaxations with the treatment undone, on the learned potential PET-MAD-S (1.6): 168 s on 16 vCPUs (AMD EPYC 9755).", "HSE06 single points in our DFT code, from r²SCAN+rVV10's states, 2 runs (144 to 150 atoms): 51 to 83 s each on one H100.", "basin hopping on the learned potentials PET-MAD-XS and PET-MAD-S (1.6), 2 runs (150 atoms): 5,960 to 6,669 s each on 16 vCPUs (AMD EPYC).", "random changes to structures, with no calculation: 16 s on 4 vCPUs (Intel Xeon).", "relaxations with a learned potential, and not DFT, 3 runs (150 atoms): 2 to 41 s each on one shared H100.", "r²SCAN+rVV10 relaxations of a coverage's candidates in our DFT code, with other functionals' single points, 2 runs (150 atoms): 1,003 to 11,185 s each on 16 vCPUs (Intel Xeon 6975P-C, Intel Xeon Platinum 8259CL).", "r²SCAN+rVV10 relaxations of the surfaces that products leave behind, in our DFT code, with other functionals' single points (145 atoms): 930 s on 16 vCPUs (Intel Xeon 6975P-C)."]}